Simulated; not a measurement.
{"formula": "B4C", "space_group": "Cm", "property": "point defect", "of": {"defect": "B vacancy", "site": ["B", "2a", 0.694, 0, 0.8085]}, "method": {"name": "HSE06 supercell at one k-point, with the atoms relaxed from where r²SCAN left them after a search in PBEsol, and corrected for its size, with r²SCAN's changes of energy in a larger supercell of 315 atoms", "program": "VASP 6.6.1, with our DFT code for the band gap and the permittivities, and pydefect 0.10.1 for the correction", "known_error": "This sort of defect wasn't checked systematically, but donors' levels deeper than 0.1 eV were 0.3 eV from measured ones on average, and anion vacancies' 0.5 eV; those tests had no larger supercell and no relaxation in the hybrid."}, "notes": ["An element's sites are numbered in the order in which the structure lists them.", "The remaining notes are on the crystal's structure and ground state.", "The gap in r²SCAN is typically 20 to 30% too narrow, by our tests."], "caution": "Some of these results are doubtful; see the notes after them.", "structure": {"cell": {"a": 8.753, "b": 5.594, "c": 5.045, "beta": 118.8}, "sites": [["B", "2a", 0, 0, 0], ["B", "2a", 0.1853, 0, 0.6569], ["B", "2a", 0.3835, 0, 0.6313], ["B", "2a", 0.694, 0, 0.8085], ["B", "4b", 0.0249, 0.1625, 0.324], ["B", "4b", 0.1327, 0.2567, 0.1186], ["B", "4b", 0.251, 0.2543, 0.5142], ["B", "4b", 0.3567, 0.161, 0.3041], ["C", "2a", 0.1965, 0, 0.9945], ["C", "2a", 0.5729, 0, 0.9234], ["C", "2a", 0.8176, 0, 0.701]], "relaxed_in": "r²SCAN", "starting_structure": "a calculated one from the Alexandria database"}, "values": {"host_band_gap_eV": 3.79, "stable_charges": [1, 0, -1], "further_charges_may_be_stable": true, "transition_levels": [{"charges": "+1/0", "above_valence_band_eV": 0.57, "below_conduction_band_eV": 3.22}, {"charges": "0/-1", "above_valence_band_eV": 1.15, "below_conduction_band_eV": 2.64}], "capture_of_a_carrier": {"charge_before": 0, "captures": "electron", "zero_phonon_line_eV": 2.64, "relaxation_energy_eV": 0.74, "mean_phonon_energy_meV": 44, "huang_rhys_factor": 16.8, "classical_barrier_to_nonradiative_capture_eV": 1.21, "emission_peak_if_radiative_eV": 1.9, "emission_width_at_300_K_eV": 0.51}}, "ground_state": {"method": "r²SCAN", "program": "our DFT code", "energy_above_hull_meV_per_atom": 0, "magnetic_order": "none"}, "notes_on_the_results": {"notes": ["Charges from +3 to −1 were calculated, in a supercell of 120 atoms whose images lie 10.1 Å apart. There, at one mean-value k-point, away from Γ, VASP relaxed 54 defect structures with PBEsol, and then, with r²SCAN, the best at each charge that the defect held. A relaxation stops, often at its first step in the second functional, once it is predicted to gain under 4 meV more in the first or 8 meV in the second, and that gain is counted. One that runs out of steps may have up to 50 meV left. The size correction (after Kumagai and Oba) uses a static permittivity of 7.3 to 8.2 by axis. Each of three sites of B had its own search through the charges. The numbers here are for the site B4, on which the defect costs least in r²SCAN, to within 0.1 eV, in mid-gap. Of the eight sites that B has, only three were calculated.", "VASP then relaxed the perfect cell and three of the defect's structures in HSE06, on the same lattice. The perfect cell's atoms hardly moved. The valence-band top is the perfect cell's highest level, moved by r²SCAN's step from its k-point to the true top. The gap of 3.79 eV is HSE06's by our DFT code on r²SCAN's structure, less the 0.01 eV by which relaxing narrowed it at the cell's k-point.", "With r²SCAN, VASP also relaxed the states that are stable or nearly so in a larger supercell, of 315 atoms whose images lie 13.3 Å apart, and corrected them likewise. That changed their energies by −0.03 eV at +1, −0.02 eV at 0 and −0.05 eV at −1. HSE06 wasn't run in that cell, and its energies at those charges are given the same changes.", "As the Fermi level rises through the gap, the defect's charge goes from +1 to 0, then −1. (+1/0) lies 0.57 eV above the valence-band top and 3.22 eV below the conduction-band bottom. (0/−1) lies 1.15 eV above the valence-band top and 2.64 eV below the conduction-band bottom.", "Counting from the valence-band top, the study from r²SCAN's energies, in HSE06's gap of 3.80 eV on r²SCAN's structure, has (+1/0) at 0.54 eV; (0/−1) at 1.35 eV.", "At a charge of +1, its 2 nearest C (at first 1.43 Å away) move about 0.15 Å outwards. At a charge of 0, with one unpaired electron and 59% of the atoms' spin on two C, its 2 nearest C (at first 1.43 Å away) move about 0.05 Å outwards. At a charge of −1, its 2 nearest C (at first 1.43 Å away) move about 0.5 Å inwards.", "The defect's own relaxation in HSE06 gained 0.01 eV at +1, 0.00 eV at 0 and 0.01 eV at −1.", "At a charge of 0 the defect can capture an electron from the conduction-band bottom, which frees 2.64 eV. The atoms then move, by 2.8 amu^½ Å in mass-weighted distance, and give 0.74 eV to phonons, so the emission peaks at 1.90 eV. Of that relaxation, 0.03 eV is the correction for the cell's size, mostly for the ions' polarisation beyond it. The motion and its forces are only those within the cell. By the forces that set off that motion, the phonons' mean energy is 44 meV, and so the Huang–Rhys factor is 17. That makes the band 0.43 eV wide at half its height in the cold, and 0.51 eV at 300 K. The two states' parabolas cross 1.2 eV up, which is the classical barrier to capture without light. Any error in HSE06's gap passes into these energies. Stiff modes rule the phonons' mean energy, so the Huang–Rhys factor is a lower bound. In our one test, HSE06 put the emission of C in GaN 0.6 eV too low.", "The levels on the other sites are only for information, and are from r²SCAN's energies in the first supercell, counted from HSE06's valence-band top. On B3 it costs 0.05 eV less in mid-gap, and has (0/−1) shallow, about 0.13 eV from the valence-band top by a hydrogen-like model. On B1 it costs 0.04 eV less in mid-gap, and has (0/−1) shallow, about 0.13 eV from the valence-band top by a hydrogen-like model. Another site is within 0.1 eV of the cheapest somewhere in the gap, and its donor, acceptor and deepest levels may differ from the reported site's by over 0.25 eV, so the real crystal may have both sites' levels.", "HSE06 often makes so wide a gap too narrow, by a few tenths of an eV or, in the widest, by over 2 eV, so levels may lie further from one edge or both than is given, and one just inside the true gap may be missed."]}, "run_times": {"this_property": ["Our DFT code, r²SCAN single point (15 atoms, 80 k-points): 5 s on 4 vCPUs (AMD EPYC).", "Our DFT code, HSE06 single point with band energies (15 atoms, 60 k-points, bands at 4 k-points): 23 s on 16 vCPUs (AMD EPYC).", "Our DFT code, r²SCAN single point with band energies (15 atoms, 180 k-points, bands at 4 k-points): 7 s on 4 vCPUs (AMD EPYC).", "Our DFT code, r²SCAN DFPT Γ-point phonons, permittivity and Born charges with their ground state (15 atoms, 80 k-points, 80-point k-mesh for the density and further k-points of its own for the field's response): 17 s on 16 vCPUs (AMD EPYC).", "pydefect, finite-size charge corrections, 64 runs: 1 to 3 s each on 4 vCPUs, summing to 2.5 min.", "Its runs, timed or not, include those on the perfect crystal, and the semilocal search for the defect's structures."]}}